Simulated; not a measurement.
{"material": "Zn(0001) on YB₆(111) (calcium hexaboride structure)", "family": "metal films on borides", "design": {"metal": "Zn(0001)", "substrate": "YB6(111)"}, "interface": "Zn(0001) on YB₆(111) (calcium hexaboride structure)", "metal_structure": "hcp", "model": "A clean film on a clean face, at 0 K. It is strained to a common cell with at least six of its atoms to a layer, and never to a smaller one or a multiple of that, even where the two lattices match, so it usually meets the face at many different sites. The work of adhesion is the work to part them, or twice the metal's surface energy if that is less. The contact angle follows from it by the Young–Dupré equation.", "method": "r²SCAN+rVV10 with PAW at 450 eV, in the DFT code. The learned potential PET-MAD searched for the face's reconstruction and the film's placing, and DFT relaxed the lowest that it found, with the ceramic's lower half held and the film's outer layers rigid. There is no dipole correction. The metal's surface energy is for the film's own strain, by r²SCAN+rVV10, with its own PAW datasets and a smooth cutoff centred on 360 eV. The crystal was strained in the plane as the film is, and its planes' spacing was relaxed. A slab of eight such planes, with one cell in the plane and so no room to reconstruct, was relaxed, and counted from that crystal. With no strain that method gives 0.58 J/m², against 0.58 at 450 eV in the DFT code. Each material's crystal, the ceramic's surface energy and an insulator's band edges were calculated once beforehand, and aren't among this design's timed runs. The crystals and edges are from the DFT code, and a surface energy whose method isn't given above is from the DFT code.", "check_against_measurements": {"summary": "The work of adhesion was compared with published wetting, mostly read at second hand (Samsonov 1973, Passerone 2006 and 2007, and others). Nearly all is of liquid drops, whose works were divided by 0.78, the median ratio of the liquids' measured tensions to the calculated surface energies. On 18 pairs, changes were 1.21 J/m² off, against 1.36 for predicting none. All 18 were calculated to wet fully, though 13 were measured at over 90°, perhaps on oxidised faces. Each value is then twice the metal's surface energy, whatever the substrate. With one disputed pair, Cu on TiB₂, the method is no better than predicting no change. The height is unchecked. Those pairs are all on TiB₂, ZrB₂ and HfB₂, so the other borides are unchecked, as are films of Sb, Bi and compounds.", "properties": {"work of adhesion": {"bar": "missed, with an error in a change of 1.21 J/m² where at most 0.45 was allowed, and 55% of signs right where 80% were needed", "least_change_taken_as_resolved": "1.3 J/m²"}}}, "caution": "Some of these results are doubtful; see the notes after them.", "work_of_adhesion_J_per_m2": 1.04, "work_to_part_J_per_m2": 1.04, "work_to_part_before_sides_relax_J_per_m2": 1.56, "work_to_part_by_PET_MAD_J_per_m2": 0.9, "given_back_as_sides_relax_J_per_m2": {"film": 0.37, "ceramic": 0.15}, "contact_angle_degrees": 5, "metal_surface_energy_J_per_m2": 0.52, "ceramic_surface_energy_mean_of_both_faces_J_per_m2": 1.6, "first_layer_above_highest_ceramic_atom_angstrom": 2.23, "first_layer_to_nearest_ceramic_atom": {"Zn–B": {"least_angstrom": 2.19, "mean_angstrom": 2.77, "film_atoms": 16, "film_atoms_near_the_least": 8, "near_means_within_angstrom": 0.35}, "Zn–Y": {"least_angstrom": 3.28, "mean_angstrom": 3.64, "film_atoms": 16, "film_atoms_near_the_least": 10, "near_means_within_angstrom": 0.35}}, "in_the_top_angstrom_of_a_cell_of_the_bare_face": "6 B and 1 Y", "area_angstrom2": 86.7, "film_principal_strains": [-0.0445, -0.0445], "angle_as_laid_between_film_shortest_in_plane_bond_and_face_shortest_repeat_degrees": 30.0, "k_mesh": [3, 3, 1], "crystals": ["YB₆ is indexed in Pm-3m, with a = 4.084 Å, as DFT relaxed it. It started from the Materials Project's entry mp-2203, which PET-MAD relaxed first."], "structure_relaxed_by_PET_MAD": {"cell_angstrom": [[-0.0, 10.005, 0.0], [-8.664, -5.002, 0.0], [0.0, 0.0, 28.907]], "elements": ["B", "B", "B", "B", "B", "B", "B", "B", "B", "Y", "Y", "Y", "B", "B", "B", "B", "B", "B", "B", "B", "B", "B", "B", "B", "B", "B", "B", "B", "B", "B", "Y", "Y", "Y", "B", "B", "B", "B", "B", "B", "B", "B", "B", "B", "B", "B", "B", "B", "B", "B", "B", "B", "Y", "Y", "Y", "B", "B", "B", "B", "B", "B", "B", "B", "B", "B", "B", "B", "B", "B", "B", "B", "B", "B", "Y", "Y", "Y", "B", "B", "B", "B", "B", "B", "B", "B", "B", "Zn", "Zn", "Zn", "Zn", "Zn", "Zn", "Zn", "Zn", "Zn", "Zn", "Zn", "Zn", "Zn", "Zn", "Zn", "Zn", "Zn", "Zn", "Zn", "Zn", "Zn", "Zn", "Zn", "Zn", "Zn", "Zn", "Zn", "Zn", "Zn", "Zn", "Zn", "Zn", "Zn", "Zn", "Zn", "Zn", "Zn", "Zn", "Zn", "Zn", "Zn", "Zn", "Zn", "Zn", "Zn", "Zn", "Zn", "Zn", "Zn", "Zn", "Zn", "Zn", "Zn", "Zn", "Zn", "Zn", "Zn", "Zn", "Zn", "Zn", "Zn", "Zn", "Zn", "Zn"], "positions_angstrom": [[-2.084, 4.54, 5.501], [-7.86, 4.54, 5.501], [-4.972, -0.463, 5.501], [-6.578, -0.464, 5.502], [-3.69, 4.538, 5.502], [-0.802, 9.541, 5.502], [-8.664, -4.075, 5.5], [-5.776, 0.928, 5.5], [-2.888, 5.93, 5.5], [-2.89, 1.671, 6.113], [-0.002, 6.673, 6.113], [-5.778, -3.331, 6.113], [-0.861, 3.833, 6.274], [-6.637, 3.833, 6.274], [-3.749, -1.17, 6.274], [-7.802, -1.17, 6.275], [-4.914, 3.832, 6.275], [-2.026, 8.835, 6.275], [0.0, 2.34, 6.273], [-5.776, 2.34, 6.273], [-2.888, 7.342, 6.273], [-7.795, -2.17, 7.724], [-4.907, 2.832, 7.724], [-2.019, 7.835, 7.724], [-0.87, 2.833, 7.724], [-6.646, 2.833, 7.724], [-3.758, -2.17, 7.724], [0.0, 4.338, 7.724], [-5.776, 4.338, 7.724], [-2.888, -0.664, 7.724], [-5.776, 0.007, 8.303], [-2.888, 5.01, 8.303], [-8.664, -4.995, 8.303], [-3.758, 2.17, 8.683], [-0.87, 7.172, 8.683], [-6.646, -2.833, 8.683], [-2.018, 2.17, 8.683], [-7.794, 2.17, 8.683], [-4.906, -2.833, 8.683], [-2.888, 0.663, 8.683], [0.0, 5.665, 8.683], [-5.776, 5.665, 8.683], [-2.012, 1.154, 10.103], [-7.802, 1.174, 10.092], [-4.896, 6.168, 10.108], [-3.761, 1.158, 10.11], [-0.88, 6.165, 10.108], [-6.636, -3.826, 10.089], [-2.884, 2.659, 10.1], [-0.001, 7.682, 10.1], [-5.77, -2.315, 10.102], [-8.714, -1.629, 10.801], [-5.702, 3.352, 10.84], [-2.813, 8.373, 10.666], [-0.845, 0.511, 11.046], [-6.662, 0.523, 11.033], [-3.764, 5.468, 11.066], [-4.927, 0.529, 11.071], [-2.016, 5.473, 11.065], [-7.778, 5.512, 11.014], [-2.886, 3.972, 11.046], [0.038, 9.01, 11.044], [-5.805, -0.981, 11.055], [-2.026, 4.444, 12.494], [-7.717, 4.553, 12.459], [-4.962, -0.463, 12.518], [-6.715, -0.445, 12.476], [-3.738, 4.428, 12.497], [-0.814, 9.523, 12.497], [0.064, 1.027, 12.453], [-5.848, 1.039, 12.487], [-2.894, 5.951, 12.508], [-2.854, 1.464, 12.881], [-0.054, 6.821, 12.831], [-5.756, 6.855, 12.829], [-0.91, 3.715, 13.446], [-6.556, 3.889, 13.386], [-3.736, -1.201, 13.327], [-7.863, -1.139, 13.399], [-4.852, 3.708, 13.473], [-2.046, 8.799, 13.312], [-8.573, -2.626, 13.338], [-5.892, 2.375, 13.414], [-2.896, 7.391, 13.243], [-11.575, 5.845, 16.204], [-5.025, 9.577, 15.22], [-11.588, 3.199, 15.429], [-7.19, 8.221, 15.382], [-5.112, 7.12, 16.192], [-11.601, 0.829, 16.306], [-9.521, 7.074, 15.344], [-7.399, 5.741, 16.132], [-5.179, 4.802, 15.334], [-11.596, 8.509, 15.384], [-9.469, 4.562, 15.144], [-7.309, 3.229, 15.368], [-4.993, 12.094, 15.444], [-9.383, 2.113, 16.196], [-7.139, 10.796, 16.179], [-9.352, 9.772, 15.374], [-3.998, 10.219, 18.671], [-6.144, 8.999, 17.909], [-4.038, 7.723, 18.578], [-8.401, 7.694, 17.7], [-6.25, 6.496, 18.652], [-4.086, 5.117, 18.674], [-10.501, 6.526, 18.65], [-8.378, 5.231, 18.666], [-6.226, 3.937, 17.745], [-4.04, 12.678, 17.928], [-10.516, 3.979, 17.809], [-8.34, 2.744, 18.584], [-6.159, 11.5, 18.68], [-10.514, 1.48, 18.694], [-8.335, 10.115, 18.631], [-10.536, 8.99, 18.001], [-11.279, 5.216, 21.037], [-4.781, 8.967, 21.037], [-11.279, 2.714, 21.037], [-6.947, 7.717, 21.037], [-4.781, 6.466, 21.037], [-11.279, 0.213, 21.037], [-9.113, 6.466, 21.037], [-6.947, 5.216, 21.037], [-4.781, 3.965, 21.037], [-11.279, 7.717, 21.037], [-9.113, 3.965, 21.037], [-6.947, 2.714, 21.037], [-4.781, 11.468, 21.037], [-9.113, 1.464, 21.037], [-6.947, 10.218, 21.037], [-9.113, 8.967, 21.037], [-4.059, 10.218, 23.407], [-6.225, 8.967, 23.407], [-4.059, 7.717, 23.407], [-8.391, 7.717, 23.407], [-6.225, 6.466, 23.407], [-4.059, 5.216, 23.407], [-10.557, 6.466, 23.407], [-8.391, 5.216, 23.407], [-6.225, 3.965, 23.407], [-4.059, 12.719, 23.407], [-10.557, 3.965, 23.407], [-8.391, 2.714, 23.407], [-6.225, 11.468, 23.407], [-10.557, 1.464, 23.407], [-8.391, 10.218, 23.407], [-10.557, 8.967, 23.407]]}, "structure_relaxed_by_DFT": {"cell_angstrom": [[-0.0, 10.005, 0.0], [-8.664, -5.002, 0.0], [0.0, 0.0, 28.907]], "elements": ["B", "B", "B", "B", "B", "B", "B", "B", "B", "Y", "Y", "Y", "B", "B", "B", "B", "B", "B", "B", "B", "B", "B", "B", "B", "B", "B", "B", "B", "B", "B", "Y", "Y", "Y", "B", "B", "B", "B", "B", "B", "B", "B", "B", "B", "B", "B", "B", "B", "B", "B", "B", "B", "Y", "Y", "Y", "B", "B", "B", "B", "B", "B", "B", "B", "B", "B", "B", "B", "B", "B", "B", "B", "B", "B", "Y", "Y", "Y", "B", "B", "B", "B", "B", "B", "B", "B", "B", "Zn", "Zn", "Zn", "Zn", "Zn", "Zn", "Zn", "Zn", "Zn", "Zn", "Zn", "Zn", "Zn", "Zn", "Zn", "Zn", "Zn", "Zn", "Zn", "Zn", "Zn", "Zn", "Zn", "Zn", "Zn", "Zn", "Zn", "Zn", "Zn", "Zn", "Zn", "Zn", "Zn", "Zn", "Zn", "Zn", "Zn", "Zn", "Zn", "Zn", "Zn", "Zn", "Zn", "Zn", "Zn", "Zn", "Zn", "Zn", "Zn", "Zn", "Zn", "Zn", "Zn", "Zn", "Zn", "Zn", "Zn", "Zn", "Zn", "Zn", "Zn", "Zn", "Zn", "Zn"], "positions_angstrom": [[-2.084, 4.54, 5.501], [-7.86, 4.54, 5.501], [-4.972, -0.463, 5.501], [-6.578, -0.464, 5.502], [-3.69, 4.538, 5.502], [-0.802, 9.541, 5.502], [-8.664, -4.075, 5.5], [-5.776, 0.928, 5.5], [-2.888, 5.93, 5.5], [-2.89, 1.671, 6.113], [-0.002, 6.673, 6.113], [-5.778, -3.331, 6.113], [-0.861, 3.833, 6.274], [-6.637, 3.833, 6.274], [-3.749, -1.17, 6.274], [-7.802, -1.17, 6.275], [-4.914, 3.832, 6.275], [-2.026, 8.835, 6.275], [0.0, 2.34, 6.273], [-5.776, 2.34, 6.273], [-2.888, 7.342, 6.273], [-7.795, -2.17, 7.724], [-4.907, 2.832, 7.724], [-2.019, 7.835, 7.724], [-0.87, 2.833, 7.724], [-6.646, 2.833, 7.724], [-3.758, -2.17, 7.724], [0.0, 4.338, 7.724], [-5.776, 4.338, 7.724], [-2.888, -0.664, 7.724], [-5.776, 0.007, 8.303], [-2.888, 5.01, 8.303], [-8.664, -4.995, 8.303], [-3.758, 2.17, 8.683], [-0.87, 7.172, 8.683], [-6.646, -2.833, 8.683], [-2.018, 2.17, 8.683], [-7.794, 2.17, 8.683], [-4.906, -2.833, 8.683], [-2.888, 0.663, 8.683], [0.0, 5.665, 8.683], [-5.776, 5.665, 8.683], [-2.01, 1.143, 10.106], [-7.804, 1.168, 10.096], [-4.885, 6.166, 10.107], [-3.768, 1.145, 10.111], [-0.885, 6.16, 10.108], [-6.628, -3.833, 10.092], [-2.886, 2.649, 10.103], [-0.006, 7.678, 10.114], [-5.769, -2.317, 10.119], [-8.66, -1.69, 10.498], [-5.779, 3.325, 10.486], [-2.894, 8.278, 10.46], [-0.832, 0.516, 11.062], [-6.673, 0.515, 11.047], [-3.763, 5.454, 11.067], [-4.938, 0.527, 11.088], [-2.007, 5.45, 11.069], [-7.763, 5.498, 11.014], [-2.888, 3.961, 11.043], [0.053, 9.003, 11.071], [-5.823, -0.992, 11.094], [-2.03, 4.408, 12.497], [-7.697, 4.566, 12.481], [-4.984, -0.461, 12.548], [-6.736, -0.422, 12.511], [-3.745, 4.406, 12.491], [-0.786, 9.54, 12.519], [0.104, 1.05, 12.452], [-5.864, 1.056, 12.495], [-2.889, 5.928, 12.515], [-2.859, 1.54, 12.723], [-0.116, 6.745, 12.748], [-5.683, 6.736, 12.742], [-0.918, 3.673, 13.449], [-6.511, 3.945, 13.421], [-3.718, -1.186, 13.301], [-7.924, -1.05, 13.448], [-4.857, 3.682, 13.447], [-2.054, 8.812, 13.267], [-8.505, -2.604, 13.356], [-5.92, 2.392, 13.434], [-2.884, 7.391, 13.21], [-11.559, 5.742, 16.103], [-4.999, 9.466, 15.416], [-11.568, 3.128, 15.363], [-7.166, 8.11, 15.333], [-5.09, 7.018, 16.2], [-11.558, 0.759, 16.176], [-9.5, 6.953, 15.276], [-7.366, 5.686, 16.073], [-5.12, 4.665, 15.388], [-11.556, 8.326, 15.65], [-9.427, 4.438, 15.231], [-7.283, 3.116, 15.335], [-5.001, 12.006, 15.469], [-9.366, 2.011, 16.205], [-7.135, 10.683, 16.099], [-9.331, 9.589, 15.495], [-4.07, 10.249, 18.546], [-6.231, 8.998, 17.984], [-4.087, 7.775, 18.529], [-8.479, 7.75, 17.607], [-6.338, 6.53, 18.582], [-4.174, 5.213, 18.53], [-10.551, 6.534, 18.547], [-8.45, 5.26, 18.535], [-6.28, 3.957, 17.709], [-4.103, 12.734, 18.044], [-10.578, 3.985, 17.771], [-8.397, 2.796, 18.556], [-6.237, 11.534, 18.569], [-10.589, 1.534, 18.6], [-8.41, 10.188, 18.487], [-10.61, 9.026, 18.227], [-11.326, 5.262, 20.924], [-4.827, 9.014, 20.924], [-11.326, 2.761, 20.924], [-6.993, 7.763, 20.924], [-4.827, 6.513, 20.924], [-11.326, 0.26, 20.924], [-9.159, 6.513, 20.924], [-6.993, 5.262, 20.924], [-4.827, 4.012, 20.924], [-11.326, 7.763, 20.924], [-9.159, 4.012, 20.924], [-6.993, 2.761, 20.924], [-4.827, 11.515, 20.924], [-9.159, 1.51, 20.924], [-6.993, 10.264, 20.924], [-9.159, 9.014, 20.924], [-4.105, 10.264, 23.295], [-6.271, 9.014, 23.295], [-4.105, 7.763, 23.295], [-8.437, 7.763, 23.295], [-6.271, 6.513, 23.295], [-4.105, 5.262, 23.295], [-10.603, 6.513, 23.295], [-8.437, 5.262, 23.295], [-6.271, 4.012, 23.295], [-4.105, 12.766, 23.295], [-10.603, 4.012, 23.295], [-8.437, 2.761, 23.295], [-6.271, 11.515, 23.295], [-10.603, 1.51, 23.295], [-8.437, 10.264, 23.295], [-10.603, 9.014, 23.295]]}, "notes_on_the_results": {"warnings": ["To fit the cell, the film's area is reduced by over 5%. The metal's surface energy is that strained film's. The comparison with measurements used unstrained ones, so it doesn't test this one.", "The work to part, the contact angle and any cap on the work of adhesion are the strained film's too. A thick film or a drop would shed the strain, and its values would need a less strained cell."]}, "run_times": ["search of a film's placings with PET-MAD (148 atoms): 176 s on 16 vCPUs (AMD EPYC).", "r²SCAN+rVV10 relaxation of a slab, 5 runs (64 to 148 atoms): 132 to 586 s each on 16 vCPUs (AMD EPYC, Intel Xeon).", "r²SCAN+rVV10 relaxation of a metal's crystal and slab, 2 runs (2 atoms): 37 to 85 s each on 16 vCPUs (Intel Xeon)."]}